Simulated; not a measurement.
{"formula": "CsCu2Br3", "space_group": "Cmcm", "property": "band gap under pressure", "method": {"name": "r²SCAN+rVV10, from cells of slightly less and more volume with the shape and atoms relaxed, at 0 K", "program": "dft", "known_error": "In our tests of r²SCAN on nine mostly stiff crystals without moments, the gap's dE/d ln V was on average 1.0 eV from the measured one and its dE/dP 7 meV per GPa, though a soft crystal's error per GPa can be many times that."}, "notes": ["The remaining notes are on the crystal's structure and ground state.", "r²SCAN binds monovalent Cu in halides too weakly against divalent Cu and the metal, by 0.3 to 0.5 eV for each Cu atom in our tests against measurement. So it makes the real CuCl, CuBr and CuI unstable, and halides with less Cu too stable.", "r²SCAN+rVV10 puts Cu's and Ag's filled d levels too high, so such a compound's gap is typically 1 to 2 eV too narrow, and can close."], "caution": "Some of these results are doubtful; see the notes after them.", "values": {"gap_slope_with_pressure_meV_per_GPa": 43.9, "gap_slope_with_log_volume_eV": -0.87, "least_direct_gap_slope_with_log_volume_eV": -0.87, "hydrostatic_bulk_modulus_GPa": 19.8}, "structure": {"cell": {"a": 9.556, "b": 12.222, "c": 5.733}, "sites": [["Cs", "4c", 0, 0.1679, 0.25], ["Cu", "8e", 0.365, 0, 0], ["Br", "4c", 0, 0.6316, 0.25], ["Br", "8g", 0.2201, 0.8839, 0.25]], "relaxed_in": "r²SCAN+rVV10", "starting_structure": "a measured one from the Crystallography Open Database"}, "ground_state": {"method": "r²SCAN+rVV10", "program": "dft", "energy_above_hull_meV_per_atom": 1, "band_gap_eV": 1.88, "magnetic_order": "none"}, "notes_on_the_results": {"notes": ["With 2% less and more volume (steps of 0.02 in ln V), and the shape and atoms relaxed, the pressure changes by +0.42 and −0.37 GPa, which is a bulk modulus of 19.8 GPa. Each 1% of volume changes a by 0.23%, b by 0.59% and c by 0.18%.", "The r²SCAN+rVV10 gap changes by +18 meV when squeezed and by −17 meV when stretched, so dE/d ln V is −0.87 eV and dE/dP is 43.9 meV per GPa.", "The gap stays direct, so the least direct gap has nearly the same slope.", "Its elastic constants didn't settle whether the structure is mechanically stable, and these results are for it with its symmetry kept.", "A slope of under 1 eV in the volume is within the method's error, so even its sign is unsure.", "The remaining notes are on the crystal's structure and ground state.", "Its volume ends 5% smaller than in the measured structure from which it began, which is beyond the usual error."]}, "run_times": {"this_property": ["r²SCAN+rVV10 relaxation in a fixed cell, 6 runs (12 atoms, 120 k-points): from 9 s (2 steps) to 20 s (3 steps) on 16 vCPUs (AMD EPYC), summing to 81 s.", "r²SCAN+rVV10 single point with band energies, 3 runs (12 atoms, 32 k-points, bands at 38 k-points): 6 to 8 s each on 16 vCPUs (AMD EPYC), summing to 20 s.", "Together these used 27 vCPU-minutes."]}}